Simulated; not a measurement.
{"material": "5 layers of MoS₂, stacked as AbA CaC BcB AbA BaB", "series": ["5 layers of MoS₂: the stacking changes"], "method": "Plane-wave PAW DFT in VASP, with static nuclei and a dipole correction, for a free-standing stack. It's relaxed in r²SCAN+rVV10 at 380 eV and 12×12 k-points, and again in each of rev-vdW-DF2, optB86b-vdW and LDA, on that method's own lattice. The lattice is the lone layer's. HSE06-D3(BJ) gives single points on the r²SCAN+rVV10 structures, at 350 eV and 6×6 k-points. Levels are generalised Kohn–Sham ones, on the mesh and the lines of symmetry, or for HSE06 on its mesh and at the main method's edges and valleys. Spin–orbit coupling is left out unless it's named, and starts with spin were tried in r²SCAN+rVV10. Each layer's type of structure is assumed, and it may never have been made in that form. The stacking is chosen, and keeps its threefold symmetry. It needn't be the lowest. The FFT grids are set by hand, so that compared runs share them, and VASP warns wherever one is under its accurate size.", "definitions": "A stacking's letters are its planes' sites from the bottom, with capitals for the anions and a space between layers. Two layers are parallel if the sites run the same way from the first plane of each to its second. The binding energy is against the layers alone on the same lattice, per area of one interface, and a spacing is between the facing planes of atoms. The potential's step is the electrostatic potential in the vacuum above less that below, and so is positive where the dipole points up. An electron's vacuum level is that much higher below than above. The polarisation is the dipole per area, which is ε₀ times the step. The moved electrons are those that cross the middle of a gap as the layers are put together.", "known_errors": ["Against measurements, r²SCAN+rVV10's mean absolute error, as a share of their mean, is 16% for the steps of BN's and four dichalcogenides' parallel stacks of 2 to 6 layers (chiefly Wang et al., arXiv:2108.07659, and Cao et al., arXiv:2407.20303; 14 values, mostly too low; 18% in changes between like cases, with 13 of 16 the right way; mark met); 0.3% for hexagonal layers' lattice constants, against their bulk crystals' (11 values, mostly too high; 2.2% in changes between like cases, with 53 of 53 the right way; mark met); 1.6% for the distances between layers' middles, against their bulk crystals' (13 values, mostly too high; 3.4% in changes between like cases, with 67 of 67 the right way; mark met). The marks are our own, and were set beforehand.", "r²SCAN+rVV10's steps are 10% off measured ones in bilayers and 20% in thicker stacks, for BN and dichalcogenides. It puts MoS₂'s above those of WS₂, MoSe₂ and WSe₂, where the one study of all four puts it lowest.", "The LDA has no long-range dispersion. Its binding energies in an early sample of bilayers differ from r²SCAN+rVV10's by 34% (144 cases, mostly below, and 50% at worst).", "Band edges and gaps weren't checked against measurements. These methods' gaps, HSE06's included, are usually under a free layer's quasiparticle gap."], "layers": [{"layer": "MoS₂", "structure": "trigonal prismatic (H)", "r²SCAN+rVV10": {"own_lattice_constant_A": 3.171, "strain_percent": 0.0, "size_of_its_own_step_V": 0.0}}], "each_layer_against_the_one_below": ["parallel", "parallel", "parallel", "antiparallel"], "lattice_constant_A": {"r²SCAN+rVV10": 3.171, "rev-vdW-DF2": 3.163, "optB86b-vdW": 3.161, "LDA": 3.12}, "binding_energy_meV_per_A2": {"r²SCAN+rVV10": 22.19, "LDA": 12.66}, "spacings_from_the_bottom_A": {"r²SCAN+rVV10": [3.101, 3.092, 3.093, 3.123], "rev-vdW-DF2": [3.018, 3.016, 3.017, 3.042], "optB86b-vdW": [3.036, 3.035, 3.036, 3.06], "LDA": [2.893, 2.896, 2.898, 2.926]}, "potential's_step_mV": {"r²SCAN+rVV10": 168.0, "rev-vdW-DF2": 189.2, "optB86b-vdW": 177.9, "LDA": 249.3, "HSE06-D3(BJ)": 153.7}, "methods_agree_on_its_sign": "yes", "polarisation_pC_per_m": {"r²SCAN+rVV10": 1.488, "rev-vdW-DF2": 1.675, "optB86b-vdW": 1.575, "LDA": 2.207, "HSE06-D3(BJ)": 1.361}, "rise_of_the_mean_potential_at_the_atoms_from_each_layer_to_the_next_mV": {"r²SCAN+rVV10": [62.6, 56.5, 54.9, -7.7], "rev-vdW-DF2": [71.4, 63.2, 61.5, -9.0], "rev-vdW-DF2 with spin–orbit coupling": [71.3, 63.2, 61.5, -9.0], "optB86b-vdW": [66.6, 59.4, 57.8, -7.9], "LDA": [96.1, 82.8, 80.6, -13.6], "HSE06": [57.0, 51.7, 50.3, -6.7]}, "electrons_moved_up_across_each_gap_1e12_per_cm2": {"r²SCAN+rVV10": [-1.79, -1.77, -1.76, 0.1]}, "gap_eV": {"r²SCAN+rVV10": 1.05, "rev-vdW-DF2": 0.89, "rev-vdW-DF2 with spin–orbit coupling": 0.871, "optB86b-vdW": 0.928, "LDA": 0.729, "HSE06": 1.465}, "valence_and_conduction_edges_against_the_vacuum_above_eV": {"r²SCAN+rVV10": [-5.437, -4.387], "rev-vdW-DF2": [-5.433, -4.544], "rev-vdW-DF2 with spin–orbit coupling": [-5.43, -4.559], "optB86b-vdW": [-5.413, -4.485], "LDA": [-5.287, -4.558], "HSE06": [-5.683, -4.218]}, "their_places": {"r²SCAN+rVV10": ["Γ, with 16%, 44%, 30%, 9% and 1% on the layers from the bottom", "K, with 0%, 0%, 0%, 100% and 0% on the layers from the bottom"], "rev-vdW-DF2 with spin–orbit coupling": ["Γ, with 18%, 47%, 28%, 7% and 1% on the layers from the bottom", "0.53 of the way from Γ to K, with 1%, 7%, 24%, 47% and 20% on the layers from the bottom"], "HSE06": ["Γ, with 15%, 43%, 32%, 10% and 1% on the layers from the bottom", "K, with 0%, 0%, 0%, 100% and 0% on the layers from the bottom"]}, "r²SCAN+rVV10_structure": {"cell_A": [[2.7463, -1.5856, 0.0], [2.7463, 1.5856, 0.0], [0.0, 0.0, 43.0]], "fractional_positions": {"S": "0.0000 0.0000 0.1746; 0.0000 0.0000 0.2471; 0.6667 0.6667 0.3193; 0.6667 0.6667 0.3917; 0.3333 0.3333 0.4636; 0.3333 0.3333 0.5361; 0.0000 0.0000 0.6081; 0.0000 0.0000 0.6805; 0.3333 0.3333 0.7532; 0.3333 0.3333 0.8257", "Mo": "0.3333 0.3333 0.2109; 0.0000 0.0000 0.3555; 0.6667 0.6667 0.4999; 0.3333 0.3333 0.6443; 0.0000 0.0000 0.7894"}}, "run_times": ["r²SCAN+rVV10 relaxation in VASP, 3 runs (3 atoms): 91 to 119 s each on 8 vCPUs (AMD EPYC).", "r²SCAN+rVV10 relaxation in VASP (15 atoms): 822 s on 16 vCPUs (AMD EPYC).", "r²SCAN+rVV10 single point and bands in VASP (15 atoms): 414 s on 32 vCPUs (AMD EPYC).", "rev-vdW-DF2 relaxation in VASP, 3 runs (3 to 15 atoms): 71 to 656 s each on 8 vCPUs (AMD EPYC).", "rev-vdW-DF2 single point and bands in VASP (15 atoms): 189 s on 16 vCPUs (AMD EPYC).", "rev-vdW-DF2 single point and bands with spin–orbit coupling in VASP (15 atoms): 2,139 s on 32 vCPUs (AMD EPYC).", "optB86b-vdW relaxation in VASP, 3 runs (3 to 15 atoms): 59 to 691 s each on 8 vCPUs (AMD EPYC).", "optB86b-vdW single point and bands in VASP (15 atoms): 186 s on 16 vCPUs (AMD EPYC).", "LDA relaxation in VASP, 3 runs (3 to 15 atoms): 29 to 1,141 s each on 8 vCPUs (AMD EPYC).", "LDA single point and bands in VASP (15 atoms): 233 s on 16 vCPUs (AMD EPYC).", "r²SCAN+rVV10 single points with spin in VASP (15 atoms): 1,588 s on 16 vCPUs (AMD EPYC).", "r²SCAN+rVV10 single points of the layers, together and alone, in VASP (15 atoms): 754 s on 16 vCPUs (AMD EPYC).", "HSE06-D3(BJ) single point in VASP (15 atoms): 934 s on 32 vCPUs (Intel Xeon)."]}